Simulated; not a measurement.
{"material": "amorphous Tb₀.₇Hf₀.₃O₁N₀.₄₃ on 4H-SiC", "family": "amorphous insulators on GaN and silicon carbide", "design": {"channel": "4H-SiC", "host": "Tb", "guest": "Hf", "share": 0.3, "nitrogen": 0.3}, "what": "one periodic stack of amorphous Tb₀.₇Hf₀.₃O₁N₀.₄₃ and 4H-SiC(0001), with two interfaces", "formula": "Hf12Tb28C120H24N20O48Si120", "method": "Quenched from the melt with the learned potential PET-MAD, and partly relaxed in r²SCAN (our DFT code) with the channel's inner planes held. The barriers use this stack's line-up, HSE06 edges for the channel, and dielectric-dependent PBE0 edges for the vibrating glass. The channel is two mirrored halves, whose backs are capped with hydrogen and face each other across a gap.", "check_against_measurements": {"summary": "Barriers for holes were compared with 18 photoemission values from three groups, mostly of simple oxides on GaN. A change of insulator within one group's values was 0.63 eV off, against 1.03 eV for predicting no change, but among the metal oxides alone it was hardly better than predicting no change. Barriers for electrons failed the same check (1.6 eV off, no better than no change), and oxynitrides, the interface's own dipole and the other properties are unchecked.", "properties": {"barrier for holes": {"bar": "missed, with an error in a change of 0.63 eV, where 0.5 was allowed and predicting no change gives 1.03", "least_change_taken_as_resolved": "0.65 eV"}}, "failed": {"barrier for electrons": "an error in a change of 1.63 eV, against a bar of 0.50 and 1.60 for predicting no change"}}, "known_limit": "Against 12 measured cases on GaN and SiC, ten of this method's conduction edges were within about 0.8 eV, as often high as low. MgO's was about 3 eV too low, and that of an oxide of Al and Ti 1.5 eV too high. So a change in the barrier for electrons between insulators was no better than predicting none. Where our DFT code holds a lanthanide's 4f shell in the core, it uses pslibrary's PAW files with an added f projector. That projector was set by agreement with VASP, so a repeat in VASP isn't wholly independent.", "caveats": ["The learned potential treated Tb as Y. DFT has Tb with its 4f shell in the core, so the edges leave out any 4f levels.", "By our own rule, a cell is partly crystallised if its cations' strongest Bragg peak is over half a perfect crystal's. Glassy ones have 0.15 to 0.4 of it, and some lie between.", "The hybrid's gaps of these glasses can miss those of real films by about 2 eV either way. Silica's is 9.9 eV against a measured 8.9 (Afanas'ev and Stesmans, 2000), and MgO's barriers on GaN are 2.3 eV for holes and 0.1 for electrons, against a measured 1.2 and 2.8 (Supardan and colleagues, 2019)."], "quench_ps": 13.8, "partly_crystallised": false, "strongest_bragg_peak_of_the_cations": 0.361, "barriers_ev": {"electrons": -0.068, "holes": 0.761}, "r2scan_gap_at_one_k_point_ev": 1.074, "largest_force_left_ev_angstrom": 0.119, "structure_from_learned_potential": {"lattice_angstrom": [[9.228, 5.328, 0.0], [-9.228, 5.328, 0.0], [0.0, 0.0, 47.344]], "sites_fractional": [["Si", 0.0001, 0.51, 0.5784], ["Si", 0.1719, 0.8366, 0.5805], ["Si", 0.9968, 0.0015, 0.5815], ["Si", 0.1634, 0.3363, 0.5798], ["Si", 0.3349, 0.6685, 0.5804], ["Si", 0.325, 0.1648, 0.5778], ["Si", 0.5007, 0.501, 0.579], ["Si", 0.6672, 0.836, 0.5782], ["Si", 0.5013, 0.0122, 0.5798], ["Si", 0.6686, 0.3368, 0.575], ["Si", 0.8297, 0.6707, 0.5799], ["Si", 0.8316, 0.1696, 0.5798], ["C", 0.1701, 0.671, 0.5657], ["C", 0.3325, 0.0027, 0.5653], ["C", 0.1616, 0.1688, 0.5657], ["C", 0.3334, 0.5011, 0.5664], ["C", 0.4998, 0.8397, 0.5667], ["C", 0.4969, 0.3324, 0.5652], ["C", 0.6645, 0.6679, 0.565], ["C", 0.8334, 0.0032, 0.5655], ["C", 0.6677, 0.1698, 0.5647], ["C", 0.8325, 0.5064, 0.5649], ["C", 0.0015, 0.8354, 0.5671], ["C", 0.9984, 0.3387, 0.5661], ["Si", 0.1676, 0.6677, 0.526], ["Si", 0.3328, 0.9998, 0.5258], ["Si", 0.165, 0.1667, 0.526], ["Si", 0.3331, 0.5002, 0.5262], ["Si", 0.4997, 0.8347, 0.5264], ["Si", 0.4995, 0.333, 0.5253], ["Si", 0.6664, 0.667, 0.5256], ["Si", 0.8338, 0.0006, 0.5261], ["Si", 0.6669, 0.1666, 0.5253], ["Si", 0.8334, 0.5013, 0.5253], ["Si", 0.0004, 0.8339, 0.5267], ["Si", 0.9999, 0.334, 0.5262], ["C", 0.1667, 0.5, 0.5125], ["C", 0.3333, 0.8333, 0.5125], ["C", 0.1667, 1.0, 0.5125], ["C", 0.3333, 0.3333, 0.5125], ["C", 0.5, 0.6667, 0.5125], ["C", 0.5, 0.1667, 0.5125], ["C", 0.6667, 0.5, 0.5125], ["C", 0.8333, 0.8333, 0.5125], ["C", 0.6667, 1.0, 0.5125], ["C", 0.8333, 0.3333, 0.5125], ["C", 0.0, 0.6667, 0.5125], ["C", 0.0, 0.1667, 0.5125], ["Si", 0.1667, 0.5, 0.4725], ["Si", 0.3333, 0.8333, 0.4725], ["Si", 0.1667, 1.0, 0.4725], ["Si", 0.3333, 0.3333, 0.4725], ["Si", 0.5, 0.6667, 0.4725], ["Si", 0.5, 0.1667, 0.4725], ["Si", 0.6667, 0.5, 0.4725], ["Si", 0.8333, 0.8333, 0.4725], ["Si", 0.6667, 1.0, 0.4725], ["Si", 0.8333, 0.3333, 0.4725], ["Si", 0.0, 0.6667, 0.4725], ["Si", 0.0, 0.1667, 0.4725], ["C", 0.1667, 0.6667, 0.4591], ["C", 0.3333, 0.0, 0.4591], ["C", 0.1667, 0.1667, 0.4591], ["C", 0.3333, 0.5, 0.4591], ["C", 0.5, 0.8333, 0.4591], ["C", 0.5, 0.3333, 0.4591], ["C", 0.6667, 0.6667, 0.4591], ["C", 0.8333, 0.0, 0.4591], ["C", 0.6667, 0.1667, 0.4591], ["C", 0.8333, 0.5, 0.4591], ["C", 0.0, 0.8333, 0.4591], ["C", 0.0, 0.3333, 0.4591], ["Si", 0.1667, 0.6667, 0.4193], ["Si", 0.3333, 0.0, 0.4193], ["Si", 0.1667, 0.1667, 0.4193], ["Si", 0.3333, 0.5, 0.4193], ["Si", 0.5, 0.8333, 0.4193], ["Si", 0.5, 0.3333, 0.4193], ["Si", 0.6667, 0.6667, 0.4193], ["Si", 0.8333, 0.0, 0.4193], ["Si", 0.6667, 0.1667, 0.4193], ["Si", 0.8333, 0.5, 0.4193], ["Si", 0.0, 0.8333, 0.4193], ["Si", 0.0, 0.3333, 0.4193], ["C", 1.0, 0.5, 0.4061], ["C", 0.1667, 0.8333, 0.4061], ["C", 0.0, 0.0, 0.4061], ["C", 0.1667, 0.3333, 0.4061], ["C", 0.3333, 0.6667, 0.4061], ["C", 0.3333, 0.1667, 0.4061], ["C", 0.5, 0.5, 0.4061], ["C", 0.6667, 0.8333, 0.4061], ["C", 0.5, 1.0, 0.4061], ["C", 0.6667, 0.3333, 0.4061], ["C", 0.8333, 0.6667, 0.4061], ["C", 0.8333, 0.1667, 0.4061], ["Si", 1.0, 0.5, 0.3661], ["Si", 0.1667, 0.8333, 0.3661], ["Si", 0.0, 0.0, 0.3661], ["Si", 0.1667, 0.3333, 0.3661], ["Si", 0.3333, 0.6667, 0.3661], ["Si", 0.3333, 0.1667, 0.3661], ["Si", 0.5, 0.5, 0.3661], ["Si", 0.6667, 0.8333, 0.3661], ["Si", 0.5, 1.0, 0.3661], ["Si", 0.6667, 0.3333, 0.3661], ["Si", 0.8333, 0.6667, 0.3661], ["Si", 0.8333, 0.1667, 0.3661], ["C", 0.1667, 0.6667, 0.3528], ["C", 0.3333, 0.0, 0.3528], ["C", 0.1667, 0.1667, 0.3528], ["C", 0.3333, 0.5, 0.3528], ["C", 0.5, 0.8333, 0.3528], ["C", 0.5, 0.3333, 0.3528], ["C", 0.6667, 0.6667, 0.3528], ["C", 0.8333, 0.0, 0.3528], ["C", 0.6667, 0.1667, 0.3528], ["C", 0.8333, 0.5, 0.3528], ["C", 0.0, 0.8333, 0.3528], ["C", 0.0, 0.3333, 0.3528], ["H", 0.1667, 0.6667, 0.3302], ["H", 0.3333, 0.0, 0.3302], ["H", 0.1667, 0.1667, 0.3302], ["H", 0.3333, 0.5, 0.3302], ["H", 0.5, 0.8333, 0.3302], ["H", 0.5, 0.3333, 0.3302], ["H", 0.6667, 0.6667, 0.3302], ["H", 0.8333, 0.0, 0.3302], ["H", 0.6667, 0.1667, 0.3302], ["H", 0.8333, 0.5, 0.3302], ["H", 0.0, 0.8333, 0.3302], ["H", 0.0, 0.3333, 0.3302], ["Si", 0.9966, 0.5006, 0.0001], ["Si", 0.158, 0.8287, 0.0014], ["Si", 0.0015, 0.0005, 0.0076], ["Si", 0.1619, 0.3281, 0.9962], ["Si", 0.3334, 0.6731, 0.998], ["Si", 0.3435, 0.1592, 0.9951], ["Si", 0.5004, 0.5, 0.9956], ["Si", 0.6695, 0.834, 0.9984], ["Si", 0.5098, 0.003, 0.0021], ["Si", 0.6704, 0.3372, 0.9991], ["Si", 0.8303, 0.6669, 0.9997], ["Si", 0.8346, 0.1713, 0.9998], ["C", 0.1653, 0.6664, 0.0136], ["C", 0.3344, 0.9953, 0.0126], ["C", 0.1736, 0.166, 0.0107], ["C", 0.3309, 0.4995, 0.0101], ["C", 0.5035, 0.8333, 0.0132], ["C", 0.4995, 0.3318, 0.011], ["C", 0.6638, 0.6658, 0.0125], ["C", 0.8346, 0.0022, 0.013], ["C", 0.6703, 0.1717, 0.0139], ["C", 0.8319, 0.5016, 0.0136], ["C", 0.9964, 0.8322, 0.0147], ["C", 0.0016, 0.3339, 0.0129], ["Si", 0.1671, 0.6663, 0.0531], ["Si", 0.334, 0.9998, 0.0528], ["Si", 0.1697, 0.1681, 0.0528], ["Si", 0.3328, 0.5002, 0.0514], ["Si", 0.5, 0.8321, 0.053], ["Si", 0.4999, 0.3333, 0.0518], ["Si", 0.6648, 0.6655, 0.0523], ["Si", 0.8327, 0.0001, 0.0537], ["Si", 0.6676, 0.1685, 0.0534], ["Si", 0.8322, 0.4997, 0.0531], ["Si", 0.999, 0.8322, 0.0545], ["Si", 0.0009, 0.3341, 0.0527], ["C", 0.1667, 0.5, 0.0664], ["C", 0.3333, 0.8333, 0.0664], ["C", 0.1667, 1.0, 0.0664], ["C", 0.3333, 0.3333, 0.0664], ["C", 0.5, 0.6667, 0.0664], ["C", 0.5, 0.1667, 0.0664], ["C", 0.6667, 0.5, 0.0664], ["C", 0.8333, 0.8333, 0.0664], ["C", 0.6667, 1.0, 0.0664], ["C", 0.8333, 0.3333, 0.0664], ["C", 0.0, 0.6667, 0.0664], ["C", 0.0, 0.1667, 0.0664], ["Si", 0.1667, 0.5, 0.1064], ["Si", 0.3333, 0.8333, 0.1064], ["Si", 0.1667, 1.0, 0.1064], ["Si", 0.3333, 0.3333, 0.1064], ["Si", 0.5, 0.6667, 0.1064], ["Si", 0.5, 0.1667, 0.1064], ["Si", 0.6667, 0.5, 0.1064], ["Si", 0.8333, 0.8333, 0.1064], ["Si", 0.6667, 1.0, 0.1064], ["Si", 0.8333, 0.3333, 0.1064], ["Si", 0.0, 0.6667, 0.1064], ["Si", 0.0, 0.1667, 0.1064], ["C", 0.1667, 0.6667, 0.1197], ["C", 0.3333, 0.0, 0.1197], ["C", 0.1667, 0.1667, 0.1197], ["C", 0.3333, 0.5, 0.1197], ["C", 0.5, 0.8333, 0.1197], ["C", 0.5, 0.3333, 0.1197], ["C", 0.6667, 0.6667, 0.1197], ["C", 0.8333, 0.0, 0.1197], ["C", 0.6667, 0.1667, 0.1197], ["C", 0.8333, 0.5, 0.1197], ["C", 0.0, 0.8333, 0.1197], ["C", 0.0, 0.3333, 0.1197], ["Si", 0.1667, 0.6667, 0.1596], ["Si", 0.3333, 0.0, 0.1596], ["Si", 0.1667, 0.1667, 0.1596], ["Si", 0.3333, 0.5, 0.1596], ["Si", 0.5, 0.8333, 0.1596], ["Si", 0.5, 0.3333, 0.1596], ["Si", 0.6667, 0.6667, 0.1596], ["Si", 0.8333, 0.0, 0.1596], ["Si", 0.6667, 0.1667, 0.1596], ["Si", 0.8333, 0.5, 0.1596], ["Si", 0.0, 0.8333, 0.1596], ["Si", 0.0, 0.3333, 0.1596], ["C", 1.0, 0.5, 0.1727], ["C", 0.1667, 0.8333, 0.1727], ["C", 0.0, 0.0, 0.1727], ["C", 0.1667, 0.3333, 0.1727], ["C", 0.3333, 0.6667, 0.1727], ["C", 0.3333, 0.1667, 0.1727], ["C", 0.5, 0.5, 0.1727], ["C", 0.6667, 0.8333, 0.1727], ["C", 0.5, 1.0, 0.1727], ["C", 0.6667, 0.3333, 0.1727], ["C", 0.8333, 0.6667, 0.1727], ["C", 0.8333, 0.1667, 0.1727], ["Si", 1.0, 0.5, 0.2127], ["Si", 0.1667, 0.8333, 0.2127], ["Si", 0.0, 0.0, 0.2127], ["Si", 0.1667, 0.3333, 0.2127], ["Si", 0.3333, 0.6667, 0.2127], ["Si", 0.3333, 0.1667, 0.2127], ["Si", 0.5, 0.5, 0.2127], ["Si", 0.6667, 0.8333, 0.2127], ["Si", 0.5, 1.0, 0.2127], ["Si", 0.6667, 0.3333, 0.2127], ["Si", 0.8333, 0.6667, 0.2127], ["Si", 0.8333, 0.1667, 0.2127], ["C", 0.1667, 0.6667, 0.226], ["C", 0.3333, 0.0, 0.226], ["C", 0.1667, 0.1667, 0.226], ["C", 0.3333, 0.5, 0.226], ["C", 0.5, 0.8333, 0.226], ["C", 0.5, 0.3333, 0.226], ["C", 0.6667, 0.6667, 0.226], ["C", 0.8333, 0.0, 0.226], ["C", 0.6667, 0.1667, 0.226], ["C", 0.8333, 0.5, 0.226], ["C", 0.0, 0.8333, 0.226], ["C", 0.0, 0.3333, 0.226], ["H", 0.1667, 0.6667, 0.2486], ["H", 0.3333, 0.0, 0.2486], ["H", 0.1667, 0.1667, 0.2486], ["H", 0.3333, 0.5, 0.2486], ["H", 0.5, 0.8333, 0.2486], ["H", 0.5, 0.3333, 0.2486], ["H", 0.6667, 0.6667, 0.2486], ["H", 0.8333, 0.0, 0.2486], ["H", 0.6667, 0.1667, 0.2486], ["H", 0.8333, 0.5, 0.2486], ["H", 0.0, 0.8333, 0.2486], ["H", 0.0, 0.3333, 0.2486], ["O", 0.6876, 0.6943, 0.9072], ["O", 0.5531, 0.0271, 0.818], ["Tb", 0.7781, 0.2086, 0.8158], ["Hf", 0.8917, 0.4059, 0.7573], ["Tb", 0.3103, 0.01, 0.7065], ["Tb", 0.6405, 0.6517, 0.6476], ["O", 0.7316, 0.4798, 0.7539], ["N", 0.1225, 0.5945, 0.7576], ["Hf", 0.3611, 0.0254, 0.8133], ["Hf", 0.8498, 0.3504, 0.8852], ["Tb", 0.5271, 0.3018, 0.6329], ["O", 0.3565, 0.0123, 0.7667], ["N", 0.3337, 0.703, 0.9613], ["O", 0.5754, 0.8277, 0.8549], ["N", 0.9526, 0.6775, 0.6852], ["O", 0.6846, 0.2473, 0.8558], ["O", 0.003, 0.3381, 0.9087], ["O", 0.9942, 0.5278, 0.6122], ["N", 0.124, 0.8459, 0.7299], ["Tb", 0.625, 0.6474, 0.7539], ["Tb", 0.5807, 0.8441, 0.8077], ["N", 0.818, 0.0248, 0.8019], ["N", 0.8994, 0.3947, 0.7092], ["Hf", 0.2024, 0.4463, 0.7568], ["Hf", 0.1521, 0.8029, 0.7692], ["Hf", 0.815, 0.998, 0.6395], ["O", 0.5028, 0.0406, 0.6139], ["N", 0.5052, 0.5015, 0.9592], ["O", 0.5004, 0.2714, 0.8044], ["O", 0.8251, 0.1657, 0.966], ["N", 0.3626, 0.1391, 0.9588], ["N", 0.8866, 0.4344, 0.8001], ["Tb", 0.7072, 0.723, 0.8633], ["Tb", 0.937, 0.1419, 0.9329], ["Hf", 0.3269, 0.8873, 0.9503], ["O", 0.1522, 0.3366, 0.6145], ["O", 0.598, 0.8475, 0.756], ["N", 0.823, 0.1684, 0.6156], ["Tb", 0.4003, 0.8505, 0.6414], ["Hf", 0.5622, 0.1813, 0.9351], ["O", 0.5237, 0.0114, 0.967], ["O", 0.6799, 0.8486, 0.9644], ["O", 0.0043, 0.3946, 0.8529], ["O", 0.1904, 0.8407, 0.615], ["N", 0.3704, 0.0661, 0.856], ["Tb", 0.0027, 0.7979, 0.6426], ["Tb", 0.7327, 0.5413, 0.9327], ["O", 0.8711, 0.5242, 0.9], ["O", 0.4161, 0.9618, 0.913], ["Tb", 0.5691, 0.8462, 0.7044], ["N", 0.3156, 0.3038, 0.8525], ["O", 0.258, 0.8013, 0.8089], ["O", 0.2077, 0.4458, 0.8008], ["Tb", 0.1725, 0.176, 0.645], ["Tb", 0.1035, 0.5574, 0.8169], ["O", 0.6084, 0.8822, 0.6599], ["Tb", 0.3349, 0.3077, 0.9339], ["N", 0.1633, 0.0513, 0.8088], ["O", 0.9892, 0.504, 0.9664], ["N", 0.6016, 0.6369, 0.7054], ["Tb", 0.5389, 0.0096, 0.8721], ["Tb", 0.7459, 0.5301, 0.806], ["Tb", 0.1225, 0.6539, 0.7073], ["O", 0.7989, 0.0451, 0.7134], ["Hf", 0.8078, 0.0413, 0.7582], ["O", 0.654, 0.5055, 0.8481], ["O", 0.7158, 0.1937, 0.7649], ["O", 0.5134, 0.4896, 0.6131], ["Tb", 0.1453, 0.4985, 0.9409], ["Tb", 0.3038, 0.3016, 0.8057], ["O", 0.8889, 0.9056, 0.7552], ["O", 0.6741, 0.8304, 0.6125], ["O", 0.8405, 0.8484, 0.6638], ["O", 0.7116, 0.1568, 0.9073], ["Tb", 0.5321, 0.2395, 0.7587], ["N", 0.3964, 0.4368, 0.7571], ["N", 0.142, 0.3029, 0.96], ["O", 0.38, 0.328, 0.663], ["O", 0.6892, 0.7075, 0.8017], ["O", 0.1386, 0.8285, 0.9671], ["O", 0.6805, 0.4687, 0.658], ["O", 0.925, 0.8762, 0.8464], ["Tb", 0.4001, 0.4089, 0.7061], ["O", 0.3412, 0.6693, 0.6145], ["N", 0.9971, 0.2658, 0.7524], ["O", 0.841, 0.6795, 0.9662], ["Hf", 0.5049, 0.301, 0.8632], ["O", 0.3178, 0.1675, 0.6121], ["Tb", 0.1805, 0.3697, 0.8775], ["Tb", 0.5218, 0.6884, 0.936], ["Hf", 0.9405, 0.9132, 0.8035], ["O", 0.1936, 0.4214, 0.7104], ["O", 0.8198, 0.6701, 0.6141], ["Tb", 0.7517, 0.4881, 0.6997], ["O", 0.9812, 0.1894, 0.6661], ["O", 0.3204, 0.5073, 0.9101], ["O", 0.678, 0.3385, 0.9637], ["O", 0.4826, 0.2502, 0.7146], ["O", 0.1443, 0.0075, 0.6779], ["O", 0.9649, 0.7369, 0.7916], ["N", 0.9898, 0.9993, 0.6173], ["Hf", 0.9726, 0.2579, 0.7079], ["Tb", 0.9482, 0.8659, 0.707], ["N", 0.352, 0.8374, 0.6895], ["Tb", 0.9823, 0.3589, 0.6367], ["Tb", 0.1553, 0.0534, 0.8614], ["N", 0.5313, 0.3078, 0.9066], ["O", 0.1166, 0.1598, 0.8995]]}, "structure_after_r2scan": {"lattice_angstrom": [[9.228, 5.328, 0.0], [-9.228, 5.328, 0.0], [0.0, 0.0, 47.344]], "sites_fractional": [["Si", 0.0007, 0.5075, 0.5788], ["Si", 0.172, 0.8342, 0.5804], ["Si", 0.9967, 0.9979, 0.5813], ["Si", 0.1652, 0.3344, 0.5799], ["Si", 0.3332, 0.6645, 0.5806], ["Si", 0.3237, 0.1618, 0.5773], ["Si", 0.5, 0.4981, 0.5798], ["Si", 0.6658, 0.8341, 0.5787], ["Si", 0.4995, 0.0105, 0.5797], ["Si", 0.669, 0.3352, 0.5696], ["Si", 0.8288, 0.6692, 0.5799], ["Si", 0.8333, 0.1683, 0.5806], ["C", 0.1693, 0.6681, 0.5658], ["C", 0.3321, 0.0009, 0.5651], ["C", 0.1613, 0.1668, 0.5656], ["C", 0.3341, 0.4989, 0.5666], ["C", 0.4986, 0.8379, 0.5673], ["C", 0.4976, 0.3307, 0.5654], ["C", 0.6633, 0.6659, 0.5656], ["C", 0.8325, 0.0011, 0.566], ["C", 0.6684, 0.1679, 0.5649], ["C", 0.8331, 0.505, 0.5651], ["C", 0.001, 0.8323, 0.5671], ["C", 0.9992, 0.3369, 0.5665], ["Si", 0.1678, 0.667, 0.5261], ["Si", 0.3322, 0.9989, 0.5257], ["Si", 0.1644, 0.1658, 0.526], ["Si", 0.3335, 0.5003, 0.5264], ["Si", 0.499, 0.834, 0.5266], ["Si", 0.4989, 0.3328, 0.5246], ["Si", 0.666, 0.6671, 0.5259], ["Si", 0.834, 0.0005, 0.5263], ["Si", 0.667, 0.1655, 0.5247], ["Si", 0.8343, 0.5019, 0.5247], ["Si", 0.0002, 0.8335, 0.5267], ["Si", 0.0005, 0.3337, 0.5263], ["C", 0.1667, 0.5, 0.5125], ["C", 0.3333, 0.8333, 0.5125], ["C", 0.1667, 1.0, 0.5125], ["C", 0.3333, 0.3333, 0.5125], ["C", 0.5, 0.6667, 0.5125], ["C", 0.5, 0.1667, 0.5125], ["C", 0.6667, 0.5, 0.5125], ["C", 0.8333, 0.8333, 0.5125], ["C", 0.6667, 1.0, 0.5125], ["C", 0.8333, 0.3333, 0.5125], ["C", 0.0, 0.6667, 0.5125], ["C", 0.0, 0.1667, 0.5125], ["Si", 0.1667, 0.5, 0.4725], ["Si", 0.3333, 0.8333, 0.4725], ["Si", 0.1667, 1.0, 0.4725], ["Si", 0.3333, 0.3333, 0.4725], ["Si", 0.5, 0.6667, 0.4725], ["Si", 0.5, 0.1667, 0.4725], ["Si", 0.6667, 0.5, 0.4725], ["Si", 0.8333, 0.8333, 0.4725], ["Si", 0.6667, 1.0, 0.4725], ["Si", 0.8333, 0.3333, 0.4725], ["Si", 0.0, 0.6667, 0.4725], ["Si", 0.0, 0.1667, 0.4725], ["C", 0.1667, 0.6667, 0.4591], ["C", 0.3333, 0.0, 0.4591], ["C", 0.1667, 0.1667, 0.4591], ["C", 0.3333, 0.5, 0.4591], ["C", 0.5, 0.8333, 0.4591], ["C", 0.5, 0.3333, 0.4591], ["C", 0.6667, 0.6667, 0.4591], ["C", 0.8333, 0.0, 0.4591], ["C", 0.6667, 0.1667, 0.4591], ["C", 0.8333, 0.5, 0.4591], ["C", 0.0, 0.8333, 0.4591], ["C", 0.0, 0.3333, 0.4591], ["Si", 0.1667, 0.6667, 0.4193], ["Si", 0.3333, 0.0, 0.4193], ["Si", 0.1667, 0.1667, 0.4193], ["Si", 0.3333, 0.5, 0.4193], ["Si", 0.5, 0.8333, 0.4193], ["Si", 0.5, 0.3333, 0.4193], ["Si", 0.6667, 0.6667, 0.4193], ["Si", 0.8333, 0.0, 0.4193], ["Si", 0.6667, 0.1667, 0.4193], ["Si", 0.8333, 0.5, 0.4193], ["Si", 0.0, 0.8333, 0.4193], ["Si", 0.0, 0.3333, 0.4193], ["C", 1.0, 0.5, 0.4061], ["C", 0.1667, 0.8333, 0.4061], ["C", 0.0, 0.0, 0.4061], ["C", 0.1667, 0.3333, 0.4061], ["C", 0.3333, 0.6667, 0.4061], ["C", 0.3333, 0.1667, 0.4061], ["C", 0.5, 0.5, 0.4061], ["C", 0.6667, 0.8333, 0.4061], ["C", 0.5, 1.0, 0.4061], ["C", 0.6667, 0.3333, 0.4061], ["C", 0.8333, 0.6667, 0.4061], ["C", 0.8333, 0.1667, 0.4061], ["Si", 1.0, 0.5, 0.3661], ["Si", 0.1667, 0.8333, 0.3661], ["Si", 0.0, 0.0, 0.3661], ["Si", 0.1667, 0.3333, 0.3661], ["Si", 0.3333, 0.6667, 0.3661], ["Si", 0.3333, 0.1667, 0.3661], ["Si", 0.5, 0.5, 0.3661], ["Si", 0.6667, 0.8333, 0.3661], ["Si", 0.5, 1.0, 0.3661], ["Si", 0.6667, 0.3333, 0.3661], ["Si", 0.8333, 0.6667, 0.3661], ["Si", 0.8333, 0.1667, 0.3661], ["C", 0.1667, 0.6667, 0.3528], ["C", 0.3333, 0.0, 0.3528], ["C", 0.1667, 0.1667, 0.3528], ["C", 0.3333, 0.5, 0.3528], ["C", 0.5, 0.8333, 0.3528], ["C", 0.5, 0.3333, 0.3528], ["C", 0.6667, 0.6667, 0.3528], ["C", 0.8333, 0.0, 0.3528], ["C", 0.6667, 0.1667, 0.3528], ["C", 0.8333, 0.5, 0.3528], ["C", 0.0, 0.8333, 0.3528], ["C", 0.0, 0.3333, 0.3528], ["H", 0.1667, 0.6667, 0.3302], ["H", 0.3333, 0.0, 0.3302], ["H", 0.1667, 0.1667, 0.3302], ["H", 0.3333, 0.5, 0.3302], ["H", 0.5, 0.8333, 0.3302], ["H", 0.5, 0.3333, 0.3302], ["H", 0.6667, 0.6667, 0.3302], ["H", 0.8333, 0.0, 0.3302], ["H", 0.6667, 0.1667, 0.3302], ["H", 0.8333, 0.5, 0.3302], ["H", 0.0, 0.8333, 0.3302], ["H", 0.0, 0.3333, 0.3302], ["Si", 0.9967, 0.4999, 0.0004], ["Si", 0.1582, 0.8283, 0.0017], ["Si", 0.0017, 0.9996, 0.0077], ["Si", 0.162, 0.3269, 0.9966], ["Si", 0.3327, 0.6709, 0.9982], ["Si", 0.3442, 0.1578, 0.9957], ["Si", 0.5009, 0.4991, 0.996], ["Si", 0.6699, 0.8331, 0.9987], ["Si", 0.5089, 0.0008, 0.0026], ["Si", 0.6703, 0.3361, 0.9998], ["Si", 0.8308, 0.6669, 0.0002], ["Si", 0.8343, 0.1708, 1.0], ["C", 0.1651, 0.6656, 0.0137], ["C", 0.3344, 0.9941, 0.0131], ["C", 0.1739, 0.165, 0.011], ["C", 0.3313, 0.4985, 0.0103], ["C", 0.5034, 0.8318, 0.0134], ["C", 0.5, 0.3314, 0.0114], ["C", 0.6643, 0.6652, 0.0127], ["C", 0.8347, 0.0018, 0.0131], ["C", 0.6697, 0.1701, 0.0141], ["C", 0.8324, 0.5011, 0.0138], ["C", 0.9967, 0.8317, 0.015], ["C", 0.0014, 0.3332, 0.0131], ["Si", 0.167, 0.6662, 0.0531], ["Si", 0.3339, 0.9993, 0.053], ["Si", 0.1693, 0.1675, 0.0529], ["Si", 0.3327, 0.5, 0.0514], ["Si", 0.4999, 0.8316, 0.053], ["Si", 0.4999, 0.3331, 0.0519], ["Si", 0.6648, 0.6653, 0.0524], ["Si", 0.8329, 1.0, 0.0538], ["Si", 0.6676, 0.1683, 0.0535], ["Si", 0.8322, 0.4997, 0.0531], ["Si", 0.999, 0.8322, 0.0546], ["Si", 0.0008, 0.3339, 0.0527], ["C", 0.1667, 0.5, 0.0664], ["C", 0.3333, 0.8333, 0.0664], ["C", 0.1667, 1.0, 0.0664], ["C", 0.3333, 0.3333, 0.0664], ["C", 0.5, 0.6667, 0.0664], ["C", 0.5, 0.1667, 0.0664], ["C", 0.6667, 0.5, 0.0664], ["C", 0.8333, 0.8333, 0.0664], ["C", 0.6667, 1.0, 0.0664], ["C", 0.8333, 0.3333, 0.0664], ["C", 0.0, 0.6667, 0.0664], ["C", 0.0, 0.1667, 0.0664], ["Si", 0.1667, 0.5, 0.1064], ["Si", 0.3333, 0.8333, 0.1064], ["Si", 0.1667, 1.0, 0.1064], ["Si", 0.3333, 0.3333, 0.1064], ["Si", 0.5, 0.6667, 0.1064], ["Si", 0.5, 0.1667, 0.1064], ["Si", 0.6667, 0.5, 0.1064], ["Si", 0.8333, 0.8333, 0.1064], ["Si", 0.6667, 1.0, 0.1064], ["Si", 0.8333, 0.3333, 0.1064], ["Si", 0.0, 0.6667, 0.1064], ["Si", 0.0, 0.1667, 0.1064], ["C", 0.1667, 0.6667, 0.1197], ["C", 0.3333, 0.0, 0.1197], ["C", 0.1667, 0.1667, 0.1197], ["C", 0.3333, 0.5, 0.1197], ["C", 0.5, 0.8333, 0.1197], ["C", 0.5, 0.3333, 0.1197], ["C", 0.6667, 0.6667, 0.1197], ["C", 0.8333, 0.0, 0.1197], ["C", 0.6667, 0.1667, 0.1197], ["C", 0.8333, 0.5, 0.1197], ["C", 0.0, 0.8333, 0.1197], ["C", 0.0, 0.3333, 0.1197], ["Si", 0.1667, 0.6667, 0.1596], ["Si", 0.3333, 0.0, 0.1596], ["Si", 0.1667, 0.1667, 0.1596], ["Si", 0.3333, 0.5, 0.1596], ["Si", 0.5, 0.8333, 0.1596], ["Si", 0.5, 0.3333, 0.1596], ["Si", 0.6667, 0.6667, 0.1596], ["Si", 0.8333, 0.0, 0.1596], ["Si", 0.6667, 0.1667, 0.1596], ["Si", 0.8333, 0.5, 0.1596], ["Si", 0.0, 0.8333, 0.1596], ["Si", 0.0, 0.3333, 0.1596], ["C", 1.0, 0.5, 0.1727], ["C", 0.1667, 0.8333, 0.1727], ["C", 0.0, 0.0, 0.1727], ["C", 0.1667, 0.3333, 0.1727], ["C", 0.3333, 0.6667, 0.1727], ["C", 0.3333, 0.1667, 0.1727], ["C", 0.5, 0.5, 0.1727], ["C", 0.6667, 0.8333, 0.1727], ["C", 0.5, 1.0, 0.1727], ["C", 0.6667, 0.3333, 0.1727], ["C", 0.8333, 0.6667, 0.1727], ["C", 0.8333, 0.1667, 0.1727], ["Si", 1.0, 0.5, 0.2127], ["Si", 0.1667, 0.8333, 0.2127], ["Si", 0.0, 0.0, 0.2127], ["Si", 0.1667, 0.3333, 0.2127], ["Si", 0.3333, 0.6667, 0.2127], ["Si", 0.3333, 0.1667, 0.2127], ["Si", 0.5, 0.5, 0.2127], ["Si", 0.6667, 0.8333, 0.2127], ["Si", 0.5, 1.0, 0.2127], ["Si", 0.6667, 0.3333, 0.2127], ["Si", 0.8333, 0.6667, 0.2127], ["Si", 0.8333, 0.1667, 0.2127], ["C", 0.1667, 0.6667, 0.226], ["C", 0.3333, 0.0, 0.226], ["C", 0.1667, 0.1667, 0.226], ["C", 0.3333, 0.5, 0.226], ["C", 0.5, 0.8333, 0.226], ["C", 0.5, 0.3333, 0.226], ["C", 0.6667, 0.6667, 0.226], ["C", 0.8333, 0.0, 0.226], ["C", 0.6667, 0.1667, 0.226], ["C", 0.8333, 0.5, 0.226], ["C", 0.0, 0.8333, 0.226], ["C", 0.0, 0.3333, 0.226], ["H", 0.1667, 0.6667, 0.2486], ["H", 0.3333, 0.0, 0.2486], ["H", 0.1667, 0.1667, 0.2486], ["H", 0.3333, 0.5, 0.2486], ["H", 0.5, 0.8333, 0.2486], ["H", 0.5, 0.3333, 0.2486], ["H", 0.6667, 0.6667, 0.2486], ["H", 0.8333, 0.0, 0.2486], ["H", 0.6667, 0.1667, 0.2486], ["H", 0.8333, 0.5, 0.2486], ["H", 0.0, 0.8333, 0.2486], ["H", 0.0, 0.3333, 0.2486], ["O", 0.695, 0.6883, 0.9078], ["O", 0.5642, 0.0216, 0.8191], ["Tb", 0.7961, 0.2, 0.8184], ["Hf", 0.8982, 0.3952, 0.7573], ["Tb", 0.3135, 0.0167, 0.7008], ["Tb", 0.6429, 0.6465, 0.6473], ["O", 0.7416, 0.464, 0.753], ["N", 0.1319, 0.5889, 0.7579], ["Hf", 0.367, 0.0075, 0.815], ["Hf", 0.8544, 0.3398, 0.8864], ["Tb", 0.5256, 0.2815, 0.6338], ["O", 0.3655, 0.9952, 0.7699], ["N", 0.3326, 0.6986, 0.9616], ["O", 0.5838, 0.8193, 0.8554], ["N", 0.9538, 0.6663, 0.6861], ["O", 0.6898, 0.2369, 0.857], ["O", 0.0043, 0.3194, 0.9086], ["O", 0.9892, 0.5224, 0.6127], ["N", 0.1391, 0.85, 0.7294], ["Tb", 0.6396, 0.6451, 0.7543], ["Tb", 0.5868, 0.8345, 0.8079], ["N", 0.8273, 0.0109, 0.8029], ["N", 0.9087, 0.3828, 0.7094], ["Hf", 0.2119, 0.4391, 0.7565], ["Hf", 0.1615, 0.7993, 0.7688], ["Hf", 0.8174, 0.9941, 0.6397], ["O", 0.5072, 0.0469, 0.6139], ["N", 0.5061, 0.4995, 0.9596], ["O", 0.5143, 0.2713, 0.8043], ["O", 0.8249, 0.1662, 0.966], ["N", 0.3664, 0.1362, 0.9596], ["N", 0.8889, 0.4194, 0.7998], ["Tb", 0.7131, 0.7122, 0.8634], ["Tb", 0.9404, 0.1294, 0.9347], ["Hf", 0.3267, 0.8833, 0.9503], ["O", 0.158, 0.3339, 0.6148], ["O", 0.6084, 0.841, 0.7569], ["N", 0.8251, 0.1693, 0.6165], ["Tb", 0.4102, 0.8487, 0.6404], ["Hf", 0.5695, 0.1763, 0.9366], ["O", 0.5222, 0.006, 0.9676], ["O", 0.6816, 0.8467, 0.9646], ["O", 0.0024, 0.3784, 0.8529], ["O", 0.1943, 0.8389, 0.6147], ["N", 0.3784, 0.0562, 0.8575], ["Tb", 0.0039, 0.7871, 0.6426], ["Tb", 0.7414, 0.5383, 0.9334], ["O", 0.8926, 0.5165, 0.9033], ["O", 0.4179, 0.9528, 0.9135], ["Tb", 0.5758, 0.8421, 0.7054], ["N", 0.3239, 0.2935, 0.8527], ["O", 0.2645, 0.7891, 0.8109], ["O", 0.2106, 0.4325, 0.8003], ["Tb", 0.1715, 0.1642, 0.6443], ["Tb", 0.108, 0.5485, 0.8161], ["O", 0.6172, 0.8871, 0.661], ["Tb", 0.3383, 0.3015, 0.9341], ["N", 0.1709, 0.0388, 0.81], ["O", 0.9892, 0.5016, 0.9666], ["N", 0.6064, 0.6323, 0.7058], ["Tb", 0.5461, 0.9989, 0.8734], ["Tb", 0.7396, 0.5071, 0.8065], ["Tb", 0.1324, 0.6529, 0.707], ["O", 0.8124, 0.0313, 0.7141], ["Hf", 0.8228, 0.033, 0.7591], ["O", 0.6666, 0.4936, 0.85], ["O", 0.7306, 0.179, 0.7649], ["O", 0.5093, 0.4759, 0.6138], ["Tb", 0.1411, 0.4932, 0.9399], ["Tb", 0.3097, 0.2886, 0.8056], ["O", 0.8911, 0.8855, 0.7561], ["O", 0.669, 0.8283, 0.6131], ["O", 0.8389, 0.8391, 0.6632], ["O", 0.7146, 0.1477, 0.9086], ["Tb", 0.5432, 0.2138, 0.76], ["N", 0.4076, 0.4381, 0.7566], ["N", 0.1426, 0.2999, 0.9603], ["O", 0.3782, 0.2521, 0.6676], ["O", 0.6949, 0.6939, 0.8036], ["O", 0.1403, 0.8303, 0.9674], ["O", 0.6694, 0.4588, 0.6592], ["O", 0.9334, 0.8646, 0.8474], ["Tb", 0.4132, 0.3982, 0.7077], ["O", 0.3368, 0.6591, 0.6149], ["N", 0.009, 0.2551, 0.7524], ["O", 0.8426, 0.682, 0.9667], ["Hf", 0.5123, 0.2906, 0.8643], ["O", 0.3196, 0.1669, 0.6114], ["Tb", 0.1852, 0.3595, 0.8773], ["Tb", 0.5239, 0.6846, 0.9358], ["Hf", 0.9485, 0.8975, 0.8047], ["O", 0.2034, 0.405, 0.7098], ["O", 0.8156, 0.6621, 0.6142], ["Tb", 0.757, 0.4714, 0.7001], ["O", 0.983, 0.1796, 0.6656], ["O", 0.3217, 0.5041, 0.9096], ["O", 0.6791, 0.3366, 0.9644], ["O", 0.4927, 0.2393, 0.7174], ["O", 0.1272, 0.9852, 0.6758], ["O", 0.975, 0.7239, 0.7922], ["N", 0.9897, 0.9912, 0.6172], ["Hf", 0.9827, 0.2472, 0.7078], ["Tb", 0.9467, 0.8546, 0.707], ["N", 0.3546, 0.835, 0.688], ["Tb", 0.993, 0.3592, 0.6375], ["Tb", 0.1626, 0.0431, 0.8624], ["N", 0.5387, 0.302, 0.9075], ["O", 0.1282, 0.1538, 0.9005]]}, "definitions": "The barrier for holes is the channel's valence edge less the insulator's, and that for electrons is the insulator's conduction edge less the channel's. By our own rule, the glass's valence edge passes over one filled level for every 20 anions, which in oxides usually puts it 0.2 to 0.7 eV under the highest, and with nitrogen can put it further. Its conduction edge passes over up to as many empty levels that are spread over fewer than ten atoms.", "run_times": ["r²SCAN and HSE06 on the channel's crystal in our DFT code (8 atoms): 8 s on 16 vCPUs (Intel Xeon).", "melt, quench and vibrations of the glass with PET-MAD, 6 runs (97 atoms): 1,606 to 2,038 s each on 4 vCPUs (AMD EPYC).", "r²SCAN relaxation of the glass in our DFT code, 6 runs (97 atoms): 397 to 690 s each on 16 vCPUs (AMD EPYC, Intel Xeon).", "levels of the glass in our DFT code, once with HSE06 and twice with dielectric-dependent PBE0, 6 runs (97 atoms): 275 to 906 s each on 16 vCPUs (AMD EPYC, Intel Xeon).", "melt and quench of the insulator on the channel with PET-MAD, 10 runs (276 atoms): 806 to 1,476 s each on 16 vCPUs (AMD EPYC, Intel Xeon).", "r²SCAN relaxation of the stack in our DFT code, 10 runs (372 atoms): 258 to 613 s each on 16 vCPUs (AMD EPYC, Intel Xeon)."]}